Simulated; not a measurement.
{"property": "charge levels of a point defect", "host": "α-quartz SiO₂", "formula": "SiO2", "space_group": "P3_221", "defect": "Zr on a site of Si", "symbol": "Zr_Si", "method": "The defects' values and the gaps are calculated by DFT, and not measured. The main ones are the hybrid HSE06's, with PBE0's and r²SCAN's beside them where those were obtained. The program is the DFT code, a plane-wave PAW code, at 420 eV, with one mean-value k-point in each supercell. In every functional the cell is held at r²SCAN's lattice, and the host's sites and the distances between them are r²SCAN's. At each charge r²SCAN relaxed many starts in the small cell (sites, bonds made or broken, spins and random moves), and the best of those in the main cell. HSE06 then relaxed the best few at the charges that might be stable, with further starts where a carrier might settle on one atom. PBE0, whose gap is wider, relaxed HSE06's lowest states again. Charged cells have Kumagai and Oba's correction (Phys. Rev. B 89, 195205), by our own code, with the static permittivity. Band edges are the perfect crystal's in the same functional, a hybrid's from a coarse mesh plus r²SCAN's change to a fine one, and they aren't shifted to the measured gap. As a check of the size, r²SCAN's lowest structures were relaxed again in the large cell. There is no spin–orbit coupling, dispersion term or vibrational energy. Each run's spin is collinear and fixed. Open shells with no net spin were tried only on dangling bonds in a covalent crystal, or where some moments had turned over by themselves. Holes on separate anions were mostly tried only with parallel spins, so their net spin is undecided.", "known_error": "Against 60 measured levels of pairs, most of them in Si and none a deep one in an oxide, this method's HSE06 missed by 0.09 eV on average and by at most 0.42, so close levels or spins may be in the wrong order, and 14 of the 60 came out metastable or at or beyond a band's edge. Against 18 measured binding energies HSE06 missed by 0.21 eV on average and by at most 0.74, nearly always binding too strongly. Other functionals' values weren't checked against measurements. Levels in wide-gap oxides and nitrides are probably less sure, since they move with the share of exact exchange. The large cell moved about 95% of r²SCAN's levels and bindings by 0.09 eV or less, though it tends to move a layered host's further. Searching 61 defects again, with three times the random moves, found a lower state in HSE06 for 5 of them, by 0.2 to 0.5 eV, and at 7 of 183 stable charges.", "definitions": "Each charge has the lowest sites, shape and spin that were found for it, so a level may join states on unlike sites. Levels are thermodynamic. Stable charges, structures and unlabelled values are HSE06's. A level at or just beyond an edge is of a localised state, and may lie inside the real gap, above all where HSE06's is too narrow. Another functional's values are for the same charges, from its own valence band, and may lie outside its own gap. They're left out where no such state was obtained in it, or its lowest isn't counted. A state isn't counted if a carrier has over 30% of its weight spread on the far half of the atoms, so shallow, hydrogen-like levels are missing, and such a donor or acceptor shows as charged across the gap. Nor is one in which the host breaks down at an extreme charge, by joining its anions with more holes than the parts bring or by further atoms leaving their sites, though most that have a milder charge's shape do count, as do most pairs with v_O at +2. Such states weren't searched in full. A state's energy is its cell's less the perfect cell's, with its electrons exchanged at the valence band's top and no reservoir for its atoms. Its nearest atoms are in Å from its middle. An atom's moment is the spin in its share of the cell, which can be a neighbour's dangling bond's. A small v is a vacancy.", "band_gap_eV": {"HSE06": 7.78, "PBE0": 8.55, "r2SCAN": 6.6}, "stable_charges_in_HSE06": [0, -1], "charge_transition_levels": [{"transition": "(0/-1)", "above_valence_band_eV": {"HSE06": 7.5, "PBE0": 7.9, "r2SCAN": 6.55, "r2SCAN_in_the_large_cell": 6.57}, "below_conduction_band_in_HSE06_eV": 0.28}], "states": [{"method": "HSE06", "charge": 1, "stable_for_fermi_levels_eV": null, "net_spin_μB": 1, "structure": "One Zr lies 0.31 Å from a 4-fold site of Si, with 4 O at 1.89 to 2.10 Å. Its largest moments, in μB, are 0.72 on O.", "energy_eV": {"HSE06": -3550.028}, "of_which_Kumagai_Oba_correction_eV": 0.474}, {"method": "HSE06", "charge": 0, "stable_for_fermi_levels_eV": [0.0, 7.5], "net_spin_μB": 0, "structure": "One Zr lies on a 4-fold site of Si, with 4 O at 1.92 to 1.93 Å.", "energy_eV": {"HSE06": -3550.17}, "of_which_Kumagai_Oba_correction_eV": 0, "nearest_atoms": ["Zr 0.00 0.00 0.00", "O -1.07 1.41 0.75", "O -1.12 -1.39 -0.72", "O 1.15 0.66 -1.40", "O 1.17 -0.68 1.38"], "next_state_found": {"method": "HSE06", "higher_by_eV": {"HSE06": 0.06}, "net_spin_μB": 0, "structure": "One Zr lies on a 4-fold site of Si, with 4 O at 1.92 to 1.93 Å."}}, {"method": "HSE06", "charge": -1, "stable_for_fermi_levels_eV": [7.5, 7.78], "net_spin_μB": 1, "structure": "One Zr lies on a 4-fold site of Si, with 4 O at 2.01 to 2.02 Å. Its largest moments, in μB, are 0.64 on Zr.", "energy_eV": {"HSE06": -3542.666}, "of_which_Kumagai_Oba_correction_eV": 0.235, "nearest_atoms": ["Zr 0.00 0.00 0.00", "O -1.31 1.08 1.07", "O -1.34 -1.09 -1.01", "O 1.30 0.49 -1.46", "O 1.37 -0.48 1.40"], "next_state_found": {"method": "HSE06", "higher_by_eV": {"HSE06": 0.27}, "net_spin_μB": 1, "structure": "One Zr lies on a 4-fold site of Si, with 4 O at 2.00 to 2.01 Å. Its largest moments, in μB, are 0.60 on Zr."}}], "search": {"charges_tried": [-2, -1, 0, 1], "r2SCAN_relaxations_in_the_small_cell": 211, "r2SCAN_relaxations_in_the_main_cell": 24, "HSE06_relaxations": 12}, "host_crystal": {"lattice": "relaxed in r²SCAN", "primitive_cell_Å": ["4.9208 0.0000 0.0000", "-2.4604 4.2615 0.0000", "0.0000 0.0000 5.4165"], "atoms_Å": ["Si 2.3079 0.0000 3.6110", "Si -1.1539 1.9987 1.8055", "Si 1.3064 2.2628 0.0000", "O -1.0889 3.1153 2.9720", "O 0.3069 1.7608 1.1665", "O 0.7820 3.6469 4.7775", "O 3.2424 0.6146 2.4444", "O 1.3715 1.1462 4.2499", "O 2.7673 2.5007 0.6389"], "static_permittivity_in_r2SCAN_xx_yy_zz": [4.4, 4.4, 4.6], "supercells": {"small": {"atoms": 72, "nearest_image_Å": 10.1}, "main": {"atoms": 144, "nearest_image_Å": 13, "matrix": [[-2, 1, 0], [-2, -3, 0], [2, 1, 2]], "k_point": [0.23, -0.23, -0.25]}, "large": {"atoms": 288, "nearest_image_Å": 16.9}}}, "notes_on_the_results": {"notes_with_values_in_HSE06_unless_they_name_another_method": ["Zr_Si(-2) has a state in which atoms of the host have left their sites to take the further electrons, which isn't counted. It would lie under the more positive charges for a Fermi level above 7.19 eV."]}, "run_times": ["search of many r²SCAN relaxations, four at a time, in the small cell, 4 runs (72 atoms): 318 to 1,139 s each on 16 vCPUs (AMD EPYC).", "r²SCAN relaxation, in the main cell, 25 runs: 29 to 257 s each on 8 vCPUs (AMD EPYC).", "HSE06 band edges, in the primitive cell (9 atoms): 14 s on 32 vCPUs (AMD EPYC).", "r²SCAN band edges, in the primitive cell, 2 runs (9 atoms): 5 to 16 s each on 32 vCPUs (AMD EPYC).", "HSE06 relaxation, in the main cell, 13 runs: 5 to 17 s each on one H100.", "r²SCAN relaxation, in the large cell: 27 s on 32 vCPUs (AMD EPYC).", "r²SCAN relaxation, in the large cell, 2 runs: 5 to 9 s each on one H100.", "PBE0 relaxation, in the main cell, 4 runs: 5 to 13 s each on one H100.", "PBE0 band edges, in the primitive cell (9 atoms): 12 s on 32 vCPUs (AMD EPYC)."]}